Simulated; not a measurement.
{"series": "The size of In on a site of Ta in metals", "what_changes": "the host", "about": "These values are gathered from the members' own records, and the series may have further members that aren't given here. A pair of members is compared in the methods that have both. The methods disagree on it if two put it in opposite orders, each by more than any stated margin, and it's otherwise too close to tell if one is within that margin. Signs are counted likewise. A percentage is null where the mean size is within the margin. Agreement between methods doesn't show that they're right.", "quantities": [{"quantity": "the relaxation volume, in Å³", "methods_and_checks": ["Plane-wave PAW DFT, from supercells' stresses, with each method on its own lattice. On about 4×4×4 k-points the main method (PBEsol, or RPBE in Fe, Co and Ni) missed 63 measured volumes of solutes and vacancies in elemental metals by just over 25% of their mean size on average, with every clear sign right, which narrowly fails a mark that was set beforehand. It was worst in iron and for both vacancies that were checked, whose contractions came out about twice the measured ones. No compound was checked. The series' departures from straight lines depend on the k-mesh, and are unsure."], "members": [{"member": "WC-type TaN", "PBEsol": 4.3, "r²SCAN": 4.4, "RPBE": 5.1}, {"member": "rock-salt TaC", "PBEsol": 4.1, "r²SCAN": 4.2, "RPBE": 4.6}], "agreement": {"margin": 0.7, "all methods": {"on_each_member's_sign": {"agree": 2, "disagree": 0}, "on_each_pair's_order": {"agree": 0, "disagree": 0, "too_close_to_tell": 1}}, "r²SCAN against PBEsol": {"on_each_member's_sign": {"agree": 2, "disagree": 0}, "on_each_pair's_order": {"agree": 0, "disagree": 0, "too_close_to_tell": 1}, "mean_difference": 0.1, "mean_absolute_difference_as_percent_of_the_mean_size": 2.4, "mean_absolute_difference_in_changes_between_members_as_percent_of_their_mean_size": null}, "RPBE against PBEsol": {"on_each_member's_sign": {"agree": 2, "disagree": 0}, "on_each_pair's_order": {"agree": 0, "disagree": 0, "too_close_to_tell": 1}, "mean_difference": 0.65, "mean_absolute_difference_as_percent_of_the_mean_size": 15.5, "mean_absolute_difference_in_changes_between_members_as_percent_of_their_mean_size": null}}}]}